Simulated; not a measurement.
{"formula": "MgZrMn4", "space_group": "F-43m", "property": "relaxed structure and formation energy", "method": {"name": "r²SCAN", "program": "dft", "known_error": "On magnetic metals in our tests, it missed measured formation enthalpies by 0.08 eV per atom and volumes by 2% on average. Its competing phases and elements may have used any of our builds. Put on one zero, their energies agreed within 0.13 meV per atom in nine of ten, but about one magnetic run in fifty ended in another state."}, "notes": ["A learned potential took the relaxation's first steps, and DFT finished it. No distortion of lower symmetry was looked for, except any that an order of spins or orbitals brings, so the crystal may be unstable against one.", "The hull is built from a list of measured and predicted phases of these elements, in the same method. Most of those were relaxed by a learned potential and then loosely by DFT, which in a few left the potential's cell as it was.", "In our tests the cohesive energies of 22 transition metals missed by 0.4 eV per atom on average, and a compound carries its elements' errors in proportion.", "The states at the Fermi level are averaged over about 0.1 eV.", "The formation energy is relative to hcp Mg, ω-Zr (lower in r²SCAN than its usual form) and antiferromagnetic δ-Mn (lower in r²SCAN than its usual form).", "Our list of phases has no other structure of this formula, so none was compared.", "r²SCAN can give a metal moments that are too large, or that the real one lacks, and can choose the wrong order.", "r²SCAN's large moments on Mn made several metals' volumes over 5% too large in our tests."], "caution": "Some of these results are doubtful; see the notes after them.", "structure": {"cell": {"a": 7.346}, "sites": [["Mg", "4a", 0, 0, 0], ["Zr", "4c", 0.25, 0.25, 0.25], ["Mn", "16e", 0.6248, 0.6248, 0.6248]], "relaxed_in": "r²SCAN", "before_relaxation": {"source": "a calculated one from the Alexandria database", "space_group": "F-43m", "cell": {"a": 6.905}, "sites": [["Mg", "4a", 0, 0, 0], ["Zr", "4c", 0.25, 0.25, 0.25], ["Mn", "16e", 0.6256, 0.6256, 0.6256]]}}, "values": {"formation_energy_eV_per_atom": -0.017, "energy_above_hull_meV_per_atom": 71, "cohesive_energy_eV_per_atom": 3.4, "band_gap_eV": 0.0, "states_at_fermi_level_per_eV_per_atom": 0.69, "unenhanced_sommerfeld_coefficient_mJ_per_K2_per_mol_of_atoms": 1.63, "density_g_per_cm3": 5.62, "volume_Å3_per_atom": 16.52, "magnetic_order": "antiferromagnetic", "kind_of_order_is_decided_in_this_method": true, "net_moment_μB_per_formula_unit": 0.0, "dimensions_of_bonding": 3, "is_polar": false, "nearest_neighbours_Å": {"Mn–Mn": 2.59, "Mg–Mn": 3.05, "Zr–Mn": 3.05}, "neighbours": {"Mg": "12 Mn at 3.05 Å and 4 Zr at 3.18 Å", "Zr": "12 Mn at 3.05 Å and 4 Mg at 3.18 Å", "Mn": "6 Mn (3 at 2.59 and 3 at 2.60 Å), 3 Zr at 3.05 Å and 3 Mg at 3.05 Å [icosahedron]"}, "lowest_mixture_of_other_formulas": [{"formula": "ZrMn2", "space_group": "P6_3/mmc", "share_of_atoms": 0.5, "formation_energy_eV_per_atom": -0.171, "structure_is_from": "the Materials Project"}, {"formula": "MgMn", "space_group": "Fd-3m", "share_of_atoms": 0.333, "formation_energy_eV_per_atom": -0.008, "structure_is_by_analogy": true}, {"formula": "Mn", "share_of_atoms": 0.167}], "energy_above_that_mixture_meV_per_atom": 71}, "notes_on_the_results": {"notes": ["In its magnetic order, a distortion strains the crystal by up to 0.5% and shifts atoms by up to 0.03 Å, which is averaged out in the structure that is given."]}, "run_times": {"relaxation_and_ground_state": ["The learned potential PET-OMat, first guess at the structure, which DFT may not use (6 atoms): 7 s on 4 vCPUs (AMD EPYC).", "r²SCAN single point, 2 runs (6 atoms, spin-polarised): 13 s (432 k-points, light settings) and 47 s (5×5×5 k-mesh) on 4 vCPUs (AMD EPYC).", "r²SCAN relaxation, 2 runs (6 atoms, spin-polarised): 14 s (7×7×7 k-mesh, 4 steps) and 28 s (8×8×8 k-mesh, 8 steps) on 4 vCPUs (AMD EPYC).", "r²SCAN relaxation, 3 runs (spin-polarised): from 13 s (6 atoms, 7×7×7 k-mesh, 7 steps) to 29 s (12 atoms, 245 k-points, 6 steps) on 16 vCPUs (AMD EPYC), summing to 65 s.", "r²SCAN single point, 10 runs (spin-polarised): from 9 s (6 atoms, 432 k-points, light settings) to 28 s (12 atoms, 256 k-points, light settings) on 4 vCPUs (AMD EPYC), summing to 2.8 min.", "r²SCAN single point, 2 runs (12 atoms, spin-polarised): 11 s (216 k-points, light settings) and 18 s (490 k-points) on 16 vCPUs (AMD EPYC).", "r²SCAN single point with band energies (12 atoms, 490 k-points, bands at 123 k-points, spin-polarised): 51 s on 16 vCPUs (Intel Xeon).", "Together these used 57 vCPU-minutes."]}}